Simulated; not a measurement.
{"formula": "Y3TiBi5", "space_group": "P6_3/mcm", "property": "electric field gradients and quadrupole couplings", "method": {"name": "r²SCAN+rVV10", "program": "dft", "known_error": "In our tests on 74 crystals, 83 quadrupole couplings of various elements lay typically 10% from the measured ones, and within 25% four times in five, though small ones can be far off."}, "notes": ["The gradients are for atoms at rest. Vzz is the tensor's principal value of largest size. A coupling is the size of eQVzz/h, for the isotope's tabulated quadrupole moment Q (Stone, IAEA, INDC(NDS)-0833, 2021, and for Bi arXiv:2503.19488). A site's number counts its element's sites in the structure's order. The gradients are calculated with harder PAW data than usual, which can change the gradients at elements other than Bi by about a tenth.", "Spin–orbit coupling is left out, which can move the gradients at and beside Bi. In our tests it moved some heavy elements' by next to nothing, and Bi's in Bi₂Se₃ by over half."], "caution": "Some of these results are doubtful; see the notes after them.", "values": {"sites": {"Y": {"Vzz_1e21_V_per_m2": 1.71, "asymmetry": 0.06}, "Ti": {"Vzz_1e21_V_per_m2": -4.06, "asymmetry": 0.0, "isotope": "49Ti", "quadrupole_coupling_size_MHz": 24.2, "highest_NQR_line_MHz": 5.19}, "Bi1": {"Vzz_1e21_V_per_m2": 60.5, "asymmetry": 0.0, "Vzz_axis": "along c (towards a neighbouring Bi)", "isotope": "209Bi", "quadrupole_coupling_size_MHz": 617, "highest_NQR_line_MHz": 103}, "Bi2": {"Vzz_1e21_V_per_m2": 18.7, "asymmetry": 0.49, "Vzz_axis": "along c", "isotope": "209Bi", "quadrupole_coupling_size_MHz": 191, "highest_NQR_line_MHz": 31.1}}}, "structure": {"cell": {"a": 9.425, "c": 6.324}, "sites": [["Y", "6g", 0.3811, 0, 0.25], ["Ti", "2b", 0, 0, 0], ["Bi", "4d", "1/3", "2/3", 0], ["Bi", "6g", 0.7406, 0, 0.25]], "relaxed_in": "r²SCAN+rVV10", "starting_structure": "a guess, made by putting other elements into another crystal's structure, and relaxing or resizing it with learned potentials"}, "ground_state": {"method": "r²SCAN+rVV10", "program": "dft", "energy_above_hull_meV_per_atom": 72, "magnetic_order": "none"}, "notes_on_the_results": {"notes": ["By Löwdin's projections, Bi1's p orbital along the axis of Vzz holds 0.98 electrons, and the two across it 1.30 each on average; Bi2's p orbital along the axis of Vzz holds 1.21 electrons, and the two across it 1.26 each on average. These counts move charge from anions to cations, so they compare only between sites with like neighbours, and to about 0.03 electron. In our tests such counts followed large changes of a gradient, but not always those of about 10%.", "At Y and Ti, a coarser mesh of k-points may change the gradient by up to a quarter, or by 0.04 × 10²¹ V/m² where it is small."]}, "run_times": {"this_property": ["r²SCAN+rVV10 single point with electric field gradients, 2 runs (18 atoms, 800 eV cutoff): 40 s (216 k-points) and 66 s (490 k-points) on 16 vCPUs (Intel Xeon).", "r²SCAN+rVV10 single point (18 atoms, 216 k-points): 27 s on 16 vCPUs (Intel Xeon).", "Together these used 35 vCPU-minutes."]}}